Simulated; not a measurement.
{"formula": "LaRuIrP2", "space_group": "P4/nmm", "property": "plasma frequency and Fermi velocity", "method": {"name": "r²SCAN", "program": "The DFT code and BoltzTraP2 26.3.1", "known_error": "In our tests on 28 metals, its plasma frequencies missed the measured ones by 13% in the median and were mostly too high, most of all in the magnets Fe and FeSn, at 1.7 and 2.6 times the measured."}, "notes": ["BoltzTraP2 interpolated the bands from 312 irreducible k-points. The sums over the Fermi surface are at 300 K, without spin–orbit coupling. The plasma frequency is Drude's, unscreened. All electrons are taken to have one mean free path λ, which isn't calculated. Correlations that make electrons heavier are left out."], "values": {"plasma_frequency_eV": 3.69, "rms_fermi_velocity_1e5_m_per_s": 5.52, "resistivity_times_mean_free_path_1e-16_ohm_m2": 20.7, "lowest_plasma_frequency_eV": 2.17, "highest_plasma_frequency_eV": 4.25, "resistivity_times_mean_free_path_along_best_axis_1e-16_ohm_m2": 15.7, "resistivity_times_mean_free_path_along_worst_axis_1e-16_ohm_m2": 57.2}, "structure": {"origin_choice": 2, "cell": {"a": 4.23, "c": 9.491}, "sites": [["La", "2c", 0.25, 0.25, 0.2603], ["Ru", "2a", 0.75, 0.25, 0], ["Ir", "2c", 0.25, 0.25, 0.6115], ["P", "2b", 0.75, 0.25, 0.5], ["P", "2c", 0.25, 0.25, 0.8766]], "relaxed_in": "r²SCAN", "starting_structure": "a calculated one from the Open Quantum Materials Database"}, "ground_state": {"method": "r²SCAN", "program": "dft", "energy_above_hull_meV_per_atom": 0, "magnetic_order": "none"}, "notes_on_the_results": {"notes": ["The plasma frequency is 4.25 eV in the ab plane and 2.17 along c, with a root mean square of 3.69. On their own k-mesh, these sums have 0.29 states per eV and atom at the Fermi level.", "The resistivity times λ is 15.7 × 10⁻¹⁶ Ω m² in the ab plane and 57.2 along c, with a harmonic mean of 20.7."]}, "run_times": {"this_property": ["r²SCAN single point with band energies (10 atoms, 294 k-points, bands at 56 k-points): 14 s on 4 vCPUs (AMD EPYC).", "r²SCAN single point with band energies, 4 runs (10 atoms, 294 k-points): from 11 s (bands at 126 k-points) to 17 s (bands at 320 k-points) on 16 vCPUs (AMD EPYC), summing to 55 s.", "BoltzTraP2, band interpolation and Boltzmann transport, 3 runs (10 atoms, 6 bands): from 3 s (56 irreducible k-points) to 4 s (312 irreducible k-points) on 4 vCPUs (AMD EPYC), summing to 11 s.", "Together these used 16 vCPU-minutes."]}}